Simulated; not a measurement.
{"series": "the step X–H + H in a bond of the channel → bare X + H₂, in a cell of charge +1 (X is the site's own atom), at the dangling bonds in a stack of Al₂O₃ on Ge(001)", "what_changes": "the site", "about": "These values are gathered from the members' own records, and the series may have further members that aren't given here. A pair of members is compared in the methods that have both. The methods disagree on it if two put it in opposite orders, each by more than any stated margin, and it's otherwise too close to tell if one is within that margin. Signs are counted likewise. A percentage is null where the mean size is within the margin. Agreement between methods doesn't show that they're right.", "quantities": [{"quantity": "the barrier from the start, in eV", "methods_and_checks": ["Plane-wave PAW DFT, with waves that fade out about a cutoff of 510 eV and end at 561, the one k-point (¼, ¼, ¼) and 0.01 eV of Gaussian smearing. A learned potential proposed each route, and r²SCAN and HSE06 each relaxed its ends and its elastic band, unless a member's note says otherwise. The other hybrids are single points on HSE06's path, and the other functionals on r²SCAN's. Each member has its own lowest route, so the partner atoms can differ, as well as what the series changes. A route has a start and an end. Each is this route's own local minimum, with the reactants or the products side by side, and their lowest form can lie well under it. A site alone was relaxed once from the clean stack's structure, with no search for lower forms. Against 10 measured activation energies of H₂'s reaction with dangling bonds and of the H's loss, with zero-point terms, HSE06 was 0.35 eV off on average (16% of their size). That missed our marks, but beat predicting no change between like cases. The others' mean misses were: HISS 0.36 eV (17%), r²SCAN 0.39 eV (18%). At the Si and Ge of a channel, its barriers counted from H₂ in the gas were on average 0.33 eV too low (21%), and its energies to free an H atom 0.48 eV too high (18%). Some of the measured barriers count from H₂ dissolved in the oxide, which could move that first error by 0.1 eV (6%) either way. Those are all in Si, SiGe, SiC or SiO₂, and no other material's, passivant's or step's energy was checked. For Al₂O₃ on Ge(001), the HSE06 barrier for holes from Ge into amorphous Al₂O₃, as a mean over its interfaces, is 0.90 eV (28%) under one laboratory's measurement. "], "members": [{"member": "a dangling bond on Ge, backed by three Ge, at H116, 0.6 Å into the Ge from interface 2, the lower (001) face of Ge under Al₂O₃", "note": "In HSE06 and r²SCAN the program warned that an end may lie above its minimum, which would make the barrier from it too low. In HSE06 the path from the start has to climb at least 3.53 eV out of a well past the top, which is more than its barrier. So no rate is given that way. In HSE06 the path passes a well of at least 3.53 eV, so it is more than one step, and only one of its tops was climbed. In HSE06 the path dips at least 0.14 eV under its start on that side of the top, so the barrier from that dip is higher. In HSE06 the path dips at least 3.53 eV under its end on that side of the top, so the barrier from that dip is higher. In r²SCAN the path from the start has to climb at least 2.29 eV out of a well past the top, which is more than its barrier. So no rate is given that way. In r²SCAN the path passes a well of at least 2.29 eV, so it is more than one step, and only one of its tops was climbed. In r²SCAN the path dips at least 0.33 eV under its start on that side of the top, so the barrier from that dip is higher. In r²SCAN the path dips at least 2.29 eV under its end on that side of the top, so the barrier from that dip is higher. In r²SCAN another route's start, with the reactants placed otherwise, lies 0.25 eV under this one's, so the barrier from there is that much higher.", "HSE06": 0.74, "HISS": 0.9, "r²SCAN": 0.72}, {"member": "a dangling bond on Ge, backed by two Ge and one O, at H102, 0.9 Å into the Ge from interface 1, the upper (001) face of Ge under Al₂O₃", "note": "In HSE06 the step between the relaxed ends differs from its name, as Ge86–Ge94 also breaks. The two paths differ in whether Ge86–Ge94 changes, so some of the functionals' spread may come from that.", "HSE06": 0.92, "HISS": 1.07, "r²SCAN": 0.9}], "agreement": {"margin": 0.05, "all methods": {"on_each_member's_sign": {"agree": 2, "disagree": 0}, "on_each_pair's_order": {"agree": 1, "disagree": 0}}, "HISS against HSE06": {"on_each_member's_sign": {"agree": 2, "disagree": 0}, "on_each_pair's_order": {"agree": 1, "disagree": 0}, "mean_difference": 0.155, "mean_absolute_difference_as_percent_of_the_mean_size": 18.7, "mean_absolute_difference_in_changes_between_members_as_percent_of_their_mean_size": 5.6}, "r²SCAN against HSE06": {"on_each_member's_sign": {"agree": 2, "disagree": 0}, "on_each_pair's_order": {"agree": 1, "disagree": 0}, "mean_difference": -0.02, "mean_absolute_difference_as_percent_of_the_mean_size": 2.4, "mean_absolute_difference_in_changes_between_members_as_percent_of_their_mean_size": 0.0}}}]}